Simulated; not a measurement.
{"defect": "a dangling bond on Si, backed by two O and one Si", "passivant": "F", "place": "0.9 Å into the amorphous SiO₂ from interface 1, Si(001) under SiO₂", "stack": "SiO₂ on Si(001) (model 2)", "series": ["one dangling bond's passivants (at H134, a dangling bond on Si, backed by two O and one Si) in a stack of SiO₂ on Si(001) (model 2), by the passivant", "F on the dangling bonds in a stack of SiO₂ on Si(001) (model 2)"], "model": "The clean cell has 257 atoms and is 12.2 × 12.2 Å in the plane. It repeats 18 Å of Si and 12 Å of amorphous SiO₂, with no vacuum. In the plane the Si has r²SCAN's lattice constant (a = 5.444 Å). The film is one small, fully bonded network of about 2.2 g/cm³, which stands in for the glass. The channel's atoms with one, two and three bonds to O number 5, 4 and 3 at interface 1, and 3, 4 and 5 at interface 2. The cell is one of 48 networks that were annealed by switching bonds under a model of springs, with six H atoms on chosen sorts of site. The learned potential PET-MAD relaxed the lowest, and r²SCAN chose among eight for a low energy, a clean gap, a small field in the channel and a usual density. The cell was aged until 47 anneals and pushes with PET-MAD proposed nothing that r²SCAN put 0.01 eV lower. r²SCAN then relaxed its atoms and its period. A real interface has many local structures, and this is only one.", "method": "Plane-wave PAW DFT in our DFT code, with waves that fade out about a cutoff of 510 eV and end at 561, the one k-point (¼, ¼, ¼) and 0.01 eV of Gaussian smearing. The meta-GGA r²SCAN and the screened hybrid HSE06 each relaxed all the atoms, at a fixed lattice. The learned potential PET-MAD, which knows no charge, relaxed 11 starts of the bare defect and 40 with the passivant, and proposed their forms. Rough neutral single points, and then the relaxed states' orbitals, suggested which charges could be stable with the Fermi level between about -1.6 and 2.7 eV on HSE06's scale below. No charge past ±4 was tried, nor past ±2 in a cell that differs from the clean one only by an O atom or an added H. r²SCAN relaxed the likeliest forms, and any that were built by rule, with the charge +1, 0 or −1 when bare and 0 with the passivant. In each charge that the passivated one held, it also relaxed any new form among the lowest two that another learned potential found from those forms and 32 or more distortions. For the passivated defect that search had two rounds, whose starts and forms are counted together, repeats included. The second had more and other distortions, and handed up to twice as many forms to r²SCAN. HSE06 relaxed the lowest of them, and further starts. Each charge's lowest state was then solved again with a free spin and a search for lower electronic states. A charge counts only if it stays at the defect, and its periodic images are removed by this study's own solution of Komsa and Pasquarello's model for layered dielectrics. The single points are only of the charges that HSE06 holds. So small a cell can't show a shallow level. A layer's band edges are calculated apart, in the same functional on a k-mesh, and lined up by the potential at its inner atoms. They are the bulk material's, and lack a thin layer's confinement, though a monolayer's are those of the lone sheet. A crystal's have r²SCAN's shift from spin–orbit coupling, which nothing else has, and a glass's lie in the tails of its bands. No energy has vibrations or temperature.", "known_errors": "Against 10 measured activation energies of H₂'s reaction with dangling bonds and of the H's loss, with zero-point terms, HSE06 was 0.35 eV off on average (16% of their size). That missed our marks, but beat predicting no change between like cases. The others' mean misses were: HISS 0.36 eV (17%), r²SCAN 0.39 eV (18%). At the Si and Ge of a channel, its barriers counted from H₂ in the gas were on average 0.33 eV too low (21%), and its energies to free an H atom 0.48 eV too high (18%). Some of the measured barriers count from H₂ dissolved in the oxide, which could move that first error by 0.1 eV (6%) either way. Those are all in Si, SiGe, SiC or SiO₂, and no other material's, passivant's or step's energy was checked. r²SCAN's anharmonic X–H stretches were on average 2.6% from 12 measured ones, some of them on free surfaces. That failed our check, as it did no better between like cases than predicting no change. Against 10 measured levels of dangling bonds at Si and SiC under SiO₂, HSE06 was 0.58 eV off on average (28% of the gap). That failed our check, as it did no better between like cases than predicting no change. On Si its +1/0 levels were on average 0.31 eV too low (28%), and its 0/−1 levels 0.13 eV too high (12%). On SiC those of a C adatom over a second-layer C, which may not be the measured centre, were 2.01 eV too high (62%). Against 46 measured levels of main-group defects in bulk crystals, placed in the middle of such stacks' channels, HSE06 gave a value for 43, and was 0.13 eV off on average (7% of the gap). That missed our marks, but beat predicting no change between like cases. Against 24 measured levels of transition metals placed likewise, HSE06 was 0.18 eV off on average (13% of the gap). That passed our check. Against 9 measured levels in insulators, which are less surely assigned, HSE06 gave a value for 7, and was 0.54 eV off on average (8% of the insulator's calculated gap), mostly too low. That missed our marks, but beat predicting no change between like cases. Against 36 measured valence offsets at insulators, HSE06 was 0.73 eV off on average (36% of their size), mostly too low. That missed our marks, but beat predicting no change between like cases. HSE06's isotropic hyperfine couplings were a median of 22% from 9 measured ones. That missed our marks, but beat predicting no change between like cases. This stack's HSE06 barrier for holes from Si into amorphous SiO₂, as a mean over its interfaces, is 0.73 eV (16%) under the median of 4 laboratories' measurements. This stack's HSE06 barrier for electrons from the valence edge of Si into amorphous SiO₂, as a mean over its interfaces, is 0.51 eV (12%) under the median of 2 laboratories' measurements. A 4×4 k-mesh moved r²SCAN's formation energies of seven defects by up to 0.03 eV (about 1%) in a stack on Si that is 12 Å wide, and a Si vacancy's by 0.18 eV (about 5%) in one of 11 Å. The search for forms had one round unless the method says two, and it can miss a lower one, above all in a glass. After one round, a harder search put some charge over 0.1 eV lower in r²SCAN in 18 of 70 random defects, by 0.55 eV on average (19% of those formation energies) and up to 1.3. After two, a third round did so in 8 of 50 others, by 0.47 eV on average (23% of those formation energies) and up to 1.0. A state with fewer than two unpaired electrons had our DFT code's light search for lower electronic states, and its standard one lowered none of 180 such states. In 139 defects, VASP's r²SCAN levels on the same structures differed by 0.02 eV on average (0.8% of the first layer's HSE06 gap). In 73 cases drawn at random, a wider search from another seed found a passivated form over 0.1 eV lower in r²SCAN for 21, by up to 3.44 eV (74% of its binding energy). In 69 cases, VASP's r²SCAN binding energy on the same structures differed by 0.03 eV on average (0.5%).", "notes": ["The stack was built round an H atom at this site, so a larger passivant may have less room than one that was there as the insulator grew.", "In each charge the search preferred forms in which the passivant stays as a cap on that atom. One with other bonds can be lower.", "The lone interstitial: In HSE06's charge +1 it brings the new bonds Si74–F258 and Si85–F258. In HSE06's charge −1 it brings the new bond Si54–F258.", "Where a charge has rebonded, that goes into its binding and reaction energies too.", "Bare: In HSE06's charge +1 every held start rebonded, so that the defect left the site at which it was made, or spread into the glass. A level to a charge that stayed includes that rearrangement, which needn't be undone when the carrier returns.", "Bare: In r²SCAN charge 0 lies 1.61 eV lower, by its relaxation alone, once the defect has moved to a site nearby, which isn't counted here.", "Bare: In r²SCAN charge −1 lies 1.92 eV lower, by its relaxation alone, once the defect has moved to a site nearby, which isn't counted here.", "Bare: The defect may have further levels in its own layer's wider gap, since a charge whose orbital lies in the bands of Si can't be kept on it here.", "Bare: At a level outside the gap of Si, one of the two charges would in time give its carrier to those bands. It stays at the defect here, since this thin cell's gap is wider or its own atoms hold it.", "With the passivant: No other charge was run, as no form had an orbital at the defect that could take one in that range. This cell can't show a shallow level.", "With the passivant: The defect may have further levels in its own layer's wider gap, since a charge whose orbital lies in the bands of Si can't be kept on it here.", "The interstitial F that some binding energies count from isn't at the named place in every charge. In HSE06 its charge −1 lies 8.9 Å into the Si."], "conventions": "Edges, levels and orbitals count from each functional's own valence edge of Si, where that layer comes nearest to the bare defect, though a lone interstitial inside that layer counts from the edge at its own place. A built-in field makes that edge vary with depth, which moves any energy that changes the charge. A binding energy is what it takes to remove the passivant, and a reaction energy is negative where passivation gives energy off. An energy at an edge or at mid-gap has the Fermi level there in Si, and each defect in its lowest held charge. Atoms keep their numbers in the clean stack, added ones follow those, and z runs across the layers. Each near atom is at its periodic image nearest the defect, so a bond may cross the cell's edge. An IAO charge is an atom's charge in our DFT code's intrinsic atomic orbitals.", "band_edges_eV": {"HSE06": {"Si": {"valence": 0.0, "conduction": 1.13}, "amorphous SiO₂": {"valence": -3.77, "conduction": 3.71}}, "HISS": {"Si": {"valence": 0.0, "conduction": 1.41}, "amorphous SiO₂": {"valence": -4.25, "conduction": 4.29}}, "TASK": {"Si": {"valence": 0.0, "conduction": 1.0}, "amorphous SiO₂": {"valence": -3.49, "conduction": 5.01}}, "r²SCAN": {"Si": {"valence": 0.0, "conduction": 0.76}, "amorphous SiO₂": {"valence": -3.16, "conduction": 3.2}}, "G₀W₀ from HSE06, in the bulk crystal, on HSE06's scale, with no like correction to the defect's levels": {"known_error": "G₀W₀'s edges aren't shown to be better than the hybrids'. It has no vertex terms or vibrations, its gap of Si is 1.41 eV, or 26% over the 1.12 measured at room temperature, and a start from r²SCAN made seven crystals' gaps 6 to 15% narrower.", "Si": {"valence": -0.55, "conduction": 0.86}}}, "binding_energy_eV": {"against a free F atom": {"with both in charge 0": {"HSE06": 6.4, "HISS": 6.55, "r²SCAN": 6.56}, "at the valence edge": {"HSE06": 4.65, "HISS": 4.59, "r²SCAN": 5.04}, "at mid-gap": {"HSE06": 5.22, "HISS": 5.29, "r²SCAN": 5.42}, "at the conduction edge": {"HSE06": 5.78, "HISS": 6.0, "r²SCAN": 5.79}}, "against interstitial F, as found at one place 7.2 Å into the Si": {"at the valence edge, where HSE06 gives that the charge +1": {"HSE06": 1.56, "r²SCAN": 1.98}, "at mid-gap, where HSE06 gives that the charge +1": {"HSE06": 2.68, "r²SCAN": 2.73}, "at the conduction edge, where HSE06 gives that the charge −1": {"HSE06": 3.09, "r²SCAN": 3.0}}}, "reaction_energy_at_mid-gap_eV": {"exchanging atoms with F₂ molecules": {"HSE06": -4.44, "HISS": -4.65, "r²SCAN": -4.56}, "from HF, giving off 1/2 H₂": {"HSE06": -1.54, "HISS": -1.61, "r²SCAN": -1.74}}, "effect on the gap of Si": {"bare, it has the charge +1 across the gap, as a fixed charge or an ionised donor; with the passivant, it is neutral across the gap": ["HSE06", "HISS", "r²SCAN"]}, "lowest_held_charges_as_the_Fermi_level_rises_through_that_gap": {"bare": {"HSE06": ["+1"], "HISS": ["+1"], "TASK": ["+1"], "r²SCAN": ["+1"]}, "passivated": {"HSE06": ["0"], "HISS": ["0"], "r²SCAN": ["0"]}}, "charge_transition_levels_eV": {"bare": {"+1/0, which are never the lowest together in HSE06": {"HSE06": 1.75, "HISS": 1.96, "TASK": 1.69, "r²SCAN": 1.53}, "+1/−1": {"HSE06": 1.53, "HISS": 1.82, "TASK": 1.45, "r²SCAN": 1.29}, "0/−1, which are never the lowest together in HSE06": {"HSE06": 1.31, "HISS": 1.68, "TASK": 1.21, "r²SCAN": 1.05}}, "passivated": "No deep level was found."}, "agreement_of_the_functionals": {"spread_of_the_binding_energy_at_mid-gap": "0.20 eV, or 4% of HSE06's binding energy", "all_give_the_reaction_with_the_elements_one_sign": true, "all_give_one_effect_on_the_gap": true}, "bare_at_mid-gap_in_HSE06": [{"charge": "+1", "net_spin_moment_mu_B": 0, "atoms": [{"atom": "Si133", "bonds_angstrom": {"O234": 1.628, "O215": 1.642, "O256": 1.655, "Si126": 2.421}, "bond_angles_degrees": [105.8, 108.0, 109.0, 109.1, 112.2, 112.7], "iao_charge": 1.48, "iao_charge_in_the_clean_stack": 1.17}, {"atom": "Si120", "bonds_angstrom": {"Si109": 2.289, "Si107": 2.32, "Si5": 2.333}, "bond_angles_degrees": [105.5, 121.0, 124.6], "iao_charge": 0.16, "iao_charge_in_the_clean_stack": 0.48}, {"atom": "O256", "bonds_angstrom": {"Si133": 1.655, "Si115": 1.688}, "bond_angles_degrees": [136.8], "iao_charge": -0.89, "iao_charge_in_the_clean_stack": -0.87}], "new_bonds_angstrom": {"Si133–O256": 1.66}, "broken_bonds_angstrom": {"Si120–O256": 3.2}, "largest_move_of_a_host_atom_angstrom": {"within 5 Å": 1.17, "beyond": 0.24}, "localised_orbitals": [{"eV": 0.29, "spin": "both", "filling": 0.0, "share_on_the_near_atoms": 0.5, "largest_shares": {"Si120": 0.41}}], "included_correction_for_periodic_images_eV": 0.01}], "passivated_in_HSE06": [{"charge": "0", "net_spin_moment_mu_B": 0, "atoms": [{"atom": "F258", "bonds_angstrom": {"Si133": 1.596}, "iao_charge": -0.55}, {"atom": "Si133", "bonds_angstrom": {"F258": 1.596, "O234": 1.626, "O215": 1.632, "Si126": 2.441}, "bond_angles_degrees": [102.1, 103.5, 104.9, 110.6, 116.5, 117.1], "iao_charge": 1.52, "iao_charge_in_the_clean_stack": 1.17}], "new_bonds_angstrom": {"Si133–F258": 1.6}, "largest_move_of_a_host_atom_angstrom": {"within 5 Å": 0.08, "beyond": 0.04}, "included_correction_for_periodic_images_eV": 0.0, "near_atoms_angstrom": {"F258": [-0.13, 0.4, 0.68], "Si133": [0.13, -0.4, -0.68], "O234": [-0.88, -1.67, -0.52], "O215": [1.68, -0.9, -0.58], "Si126": [-0.41, 1.22, -2.42], "O244": [-0.1, 3.02, 0.27], "Si9": [-1.76, -2.4, 0.66], "Si153": [3.1, -0.1, -0.44], "O211": [2.76, 1.42, -0.8], "Si146": [-1.14, 2.87, -0.95], "O246": [-0.84, -2.76, 1.94], "O243": [-3.06, -1.48, 0.99], "O220": [-2.63, 2.63, -0.35], "Si140": [0.97, 3.92, 1.05], "O256": [0.71, -2.09, -3.56], "O233": [-3.92, 0.98, 1.21], "Si162": [-3.51, 2.52, 1.0], "O197": [-2.62, 2.95, 2.27], "H141": [0.79, 3.79, 2.49]}}], "run_times": ["r²SCAN relaxation in our DFT code, 25 runs (256 to 258 atoms): 60 to 259 s each on 16 vCPUs (AMD EPYC).", "search of the defect's forms with the learned potential PET-MAD, 5 runs (256 to 258 atoms): 262 to 534 s each on 16 vCPUs (AMD EPYC).", "r²SCAN single point with a search for lower states in our DFT code, 7 runs (256 to 258 atoms): 96 to 255 s each on 16 vCPUs (AMD EPYC).", "r²SCAN rough single points on the proposed forms in our DFT code, 6 runs (256 to 258 atoms): 18 to 74 s each on 16 vCPUs (AMD EPYC).", "r²SCAN relaxation in our DFT code (256 atoms): 20 s on one H200.", "HSE06 relaxation in our DFT code, 4 runs (256 to 257 atoms): 17 to 28 s each on one H200.", "HSE06 single point with a search for lower states in our DFT code, 3 runs (256 to 257 atoms): 31 to 37 s each on one H200.", "HSE06 single point with a search for lower states in our DFT code (256 atoms): 52 s on one H100.", "HISS single point with a search for lower states in our DFT code (256 atoms): 71 s on one H100.", "HISS single point with a search for lower states in our DFT code, 3 runs (256 to 257 atoms): 46 to 67 s each on one H200.", "TASK single point with a search for lower states in our DFT code, 4 runs (256 to 257 atoms): 122 to 213 s each on 16 vCPUs (AMD EPYC).", "relaxations with a learned potential, and not DFT, 6 runs (257 to 258 atoms): 4 to 13 s each on one shared H100.", "HSE06 relaxation in our DFT code, 5 runs (257 to 258 atoms): 240 to 648 s each on 16 vCPUs (AMD EPYC).", "HSE06 single point with a search for lower states in our DFT code, 4 runs (257 to 258 atoms): 489 to 1,139 s each on 32 vCPUs (AMD EPYC, Intel Xeon).", "HISS single point with a search for lower states in our DFT code (257 atoms): 880 s on 32 vCPUs (Intel Xeon)."]}